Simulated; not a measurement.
{"formula": "C12H18N2O2", "space_group": "C2/c", "property": "refractive index and optical absorption", "method": {"name": "r²SCAN+rVV10 by independent particles, moved to HSE06's gap, without excitons, local fields, phonons or spin–orbit coupling", "program": "dft", "known_error": "In our tests on three crystals of molecules or rare-gas atoms the refractive index was 6 to 9% too high, partly because their relaxed cells are denser than the measured ones."}, "notes": ["Local fields, which are strong in a molecule or a molecular ion, would lower the index most along its bonds, and can halve the birefringence, though they hardly changed a carbonate's.", "The onsets rest on HSE06's gap, which is too narrow in such crystals, and leave out excitons, which lower a real edge and so take back much of that error, or reverse it. In our two tests, that gap lay 0.3 and 0.4 eV above the measured edge of absorption.", "Coordinates of k are in the reciprocal axes of the conventional cell.", "The remaining notes are on the crystal's structure and ground state.", "In a crystal of molecules, the gap in r²SCAN+rVV10 was typically 35 to 45% narrower than by G₀W₀ in our tests."], "caution": "Some of these results are doubtful; see the notes after them.", "values": {"refractive_index_at_long_wavelengths": 1.71, "electronic_permittivity": 2.93, "refractive_index_at_589_nm": 1.74, "refractive_index_at_589_nm_by_polarisation": {"along b": 1.59, "at 54° from c": 1.8, "at 24° from a": 1.84}, "birefringence_at_long_wavelengths": 0.221, "birefringence_at_589_nm": 0.25, "abbe_number": 28, "onset_of_direct_absorption_at_1_per_μm_eV": 4.25, "onset_above_band_gap_eV": 0.04, "onset_of_direct_absorption_at_10_per_μm_eV": 4.27, "direct_absorption_at_589_nm_per_μm": 0, "efficiency_of_an_ideal_solar_cell_0.5_μm_thick_by_direct_absorption_percent": 0.0}, "structure": {"cell": {"a": 11.768, "b": 9.195, "c": 11.289, "beta": 119.62}, "sites": [["C", "8f", 0.0443, 0.066, 0.151], ["C", "8f", 0.0628, 0.3461, 0.6711], ["C", "8f", 0.0733, 0.348, 0.8911], ["C", "8f", 0.0742, 0.2872, 0.2756], ["C", "8f", 0.1009, 0.0559, 0.3859], ["C", "8f", 0.1353, 0.3466, 0.8135], ["H", "8f", 0.0538, 0.1319, 0.0759], ["H", "8f", 0.0858, 0.0416, 0.6558], ["H", "8f", 0.0962, 0.3477, 0.206], ["H", "8f", 0.1303, 0.354, 1.0014], ["H", "8f", 0.1277, 0.3361, 0.3765], ["H", "8f", 0.1301, 0.0568, 0.8857], ["H", "8f", 0.1645, 0.1031, 0.4861], ["H", "8f", 0.2177, 0.3542, 0.6485], ["H", "8f", 0.2411, 0.3487, 0.8639], ["O", "8f", 0.1189, 0.3452, 0.5914], ["N", "8f", 0.1211, 0.1365, 0.2848]], "relaxed_in": "r²SCAN+rVV10", "starting_structure": "a measured one from the Crystallography Open Database"}, "ground_state": {"method": "r²SCAN+rVV10", "program": "dft", "energy_above_hull_meV_per_atom": 166, "magnetic_order": "none"}, "notes_on_the_results": {"notes": ["Every transition is moved up by 0.85 eV, which makes the least direct gap 4.25 eV, as in HSE06. The band gap in HSE06 is 4.21 eV, and without phonons nothing is absorbed between the two.", "The transition across r²SCAN+rVV10's least direct gap, at the zone-boundary point k = (1, 0, 0), is forbidden or nearly so: its Kane energy 2|p|²/m is under 0.01 eV. The first transition at that point whose mean Kane energy is 1 eV or more lies 1.18 eV higher. But absorption is strong just above that gap, so the transition across the least direct gap doesn't describe the edge.", "Some polarisation reaches 1 per μm at 4.25 eV, but from 4.61 to 4.83 eV none does, and only at 4.89 eV do they all. The first polarisation lies at 47° from c and the last at 53° from c, 7° apart. In between, the strongest absorption falls back to 0.00 per μm, at 4.71 eV.", "Up to 11 eV, the mean ε₂, smoothed by 0.1 eV, has 6 peaks, of which the lowest in energy and the most prominent are 2.3 at 4.4 eV, 3.6 at 5.4 eV, 3.0 at 6.0 eV and 2.2 at 7.0 eV.", "A weaker band lies below the main absorption, and the onset at 1 per μm may be either's.", "The remaining notes are on the crystal's structure and ground state.", "Its volume ends 7% smaller than in the measured structure from which it began. The calculation leaves out thermal and zero-point expansion."]}, "run_times": {"this_property": ["HSE06 single point with band energies (68 atoms, 12 k-points, bands at 3 k-points): 44 s on 16 vCPUs (Intel Xeon).", "r²SCAN+rVV10 single point with independent-particle optics (68 atoms, 36 k-points, 232 bands, k·p interpolation between the k-points): 54 s on 16 vCPUs (Intel Xeon).", "r²SCAN+rVV10 single point with independent-particle optics (68 atoms, 36 k-points, 1 k-point for the optics, 90 empty bands): 40 s on 16 vCPUs (Intel Xeon).", "Together these used 37 vCPU-minutes."]}}